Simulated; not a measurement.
{"formula": "C9H10N2O4", "space_group": "P-1", "property": "relaxed structure and formation energy", "method": {"name": "r²SCAN+rVV10", "program": "dft", "known_error": "On molecular and organic crystals with hydrogen in our tests, none with a Hubbard U, it put 14 formation energies 0.1 eV per atom below their measured enthalpies, and made volumes 5% too small, on average. Its competing phases and elements may have used any of our builds. Put on one zero, their energies agreed within 0.13 meV per atom in nine of ten, but about one magnetic run in fifty ended in another state."}, "notes": ["The hull is built from a list of measured and predicted phases of these elements, in the same method. Most of those were relaxed by a learned potential and then loosely by DFT, which in a few left the potential's cell as it was.", "The formation energy leaves out zero-point energy, which matters with so much hydrogen, and in our tests those of compounds rich in N–H bonds lay 0.06 to 0.19 eV per atom below their measured enthalpies.", "The cohesive energy is relative to free atoms, and not to free molecules.", "An organic compound can lie far above the hull and still keep, since its bonds change only over high barriers.", "The groups are judged by their atoms' distances, and leave out bonds to metals.", "A label such as C1 counts that element's sites, in the structure's order.", "The formation energy is relative to graphite, H₂ molecules, O₂ molecules and N₂ molecules.", "Our list of phases has no other structure of this formula, so none was compared.", "In a crystal of molecules, the gap in r²SCAN+rVV10 was typically 35 to 45% narrower than by G₀W₀ in our tests."], "structure": {"cell": {"a": 3.845, "b": 8.389, "c": 13.551, "alpha": 89.21, "beta": 86.44, "gamma": 81.41}, "sites": [["C", "2i", 0.0038, 0.4584, 0.1644], ["C", "2i", 0.0344, 0.3647, 0.6946], ["C", "2i", 0.0991, 0.5148, 0.7336], ["C", "2i", 0.1041, 0.7495, 0.2461], ["C", "2i", 0.1434, 0.5719, 0.1075], ["C", "2i", 0.1899, 0.7214, 0.1465], ["C", "2i", 0.2902, 0.7822, 0.72], ["C", "2i", 0.3271, 0.8416, 0.0822], ["C", "2i", 0.435, 0.8846, 0.6392], ["H", "2i", 0.034, 0.6538, 0.8688], ["H", "2i", 0.0392, 0.8437, 0.7528], ["H", "2i", 0.1401, 0.8614, 0.2797], ["H", "2i", 0.2203, 0.5479, 0.0303], ["H", "2i", 0.2505, 0.9124, 0.5813], ["H", "2i", 0.3167, 0.6017, 0.6087], ["H", "2i", 0.3176, 0.176, 0.3951], ["H", "2i", 0.4698, 0.7611, 0.7801], ["H", "2i", 0.4608, 0.0538, 0.0762], ["H", "2i", 0.4814, 0.9981, 0.6705], ["O", "2i", 0.0194, 0.789, 0.4411], ["O", "2i", 0.2889, 0.4064, 0.5403], ["O", "2i", 0.3682, 0.9761, 0.126], ["O", "2i", 0.3977, 0.8176, 0.9925], ["N", "2i", 0.1052, 0.3244, 0.5919], ["N", "2i", 0.239, 0.6273, 0.6803]], "relaxed_in": "r²SCAN+rVV10", "before_relaxation": {"source": "a measured one from the Crystallography Open Database", "space_group": "P-1", "cell": {"a": 3.935, "b": 8.474, "c": 13.811, "alpha": 89.26, "beta": 84.73, "gamma": 82.3}, "sites": [["C", "2i", 0.0068, 0.4578, 0.1653], ["C", "2i", 0.0252, 0.3684, 0.6963], ["C", "2i", 0.0921, 0.5165, 0.7335], ["C", "2i", 0.113, 0.7457, 0.2446], ["C", "2i", 0.1453, 0.5708, 0.1083], ["C", "2i", 0.1956, 0.718, 0.1463], ["C", "2i", 0.2853, 0.7829, 0.719], ["C", "2i", 0.3311, 0.8404, 0.083], ["C", "2i", 0.4293, 0.8845, 0.6382], ["H", "2i", 0.0235, 0.6381, 0.8626], ["H", "2i", 0.0688, 0.8375, 0.7484], ["H", "2i", 0.1501, 0.8413, 0.2714], ["H", "2i", 0.2077, 0.5496, 0.0427], ["H", "2i", 0.268, 0.9038, 0.5899], ["H", "2i", 0.299, 0.609, 0.6222], ["H", "2i", 0.3572, 0.1701, 0.391], ["H", "2i", 0.4447, 0.7657, 0.7688], ["H", "2i", 0.4493, 0.0304, 0.0797], ["H", "2i", 0.4684, 0.9841, 0.6645], ["O", "2i", 0.0296, 0.7833, 0.4377], ["O", "2i", 0.2816, 0.4085, 0.5421], ["O", "2i", 0.374, 0.9717, 0.1217], ["O", "2i", 0.3986, 0.8108, 0.9929], ["N", "2i", 0.0961, 0.3283, 0.594], ["N", "2i", 0.2305, 0.6294, 0.68]]}}, "values": {"formation_energy_eV_per_atom": -0.282, "energy_above_hull_meV_per_atom": 300, "cohesive_energy_eV_per_atom": 4.83, "band_gap_eV": 2.24, "gap_is_direct": true, "least_direct_gap_eV": 2.24, "density_g_per_cm3": 1.62, "volume_Å3_per_atom": 8.63, "magnetic_order": "none", "covalent_groups_of_non_metals_per_formula_unit": {"C9H10N2O4": 1}, "dimensions_of_bonding": 0, "is_polar": false, "nearest_neighbours_Å": {"H–N": 1.01, "H–O": 1.02, "C–H": 1.08, "O–N": 1.23, "C–O": 1.24, "C–N": 1.34, "C–C": 1.37}, "neighbours": {"C1, C4 and C5": "1 H at 1.08 Å and 2 C at 1.37 to 1.43 Å (C–C–C 121 to 122°)", "C2 and C3": "2 C at 1.39 to 1.43 Å and 1 N at 1.34 to 1.44 Å", "C6": "3 C (1 at 1.38, 1 at 1.41 and 1 at 1.46 Å)", "C7": "2 H at 1.09 and 1.10 Å (107° apart), 1 N at 1.46 Å and 1 C at 1.51 Å (N–C–C 110°)", "C8": "2 O at 1.24 and 1.32 Å (123° apart) and 1 C at 1.46 Å", "C9": "3 H at 1.09 Å and 1 C at 1.51 Å", "H1, H2, H3, H4, H5, H7, H8 and H10": "1 C at 1.08 to 1.10 Å", "H6": "1 N at 1.01 Å, facing 1 O at 1.91 Å (N–H···O 127°)", "H9": "1 O at 1.02 Å, facing 1 O at 1.55 Å (O–H···O 175°)", "O1 and O2": "1 N at 1.23 to 1.24 Å", "O3": "1 H at 1.02 Å and 1 C at 1.32 Å", "O4": "1 C at 1.24 Å", "N1": "2 O at 1.23 and 1.24 Å (123° apart) and 1 C at 1.44 Å", "N2": "1 H at 1.01 Å and 2 C at 1.34 and 1.46 Å (C–N–C 124°)"}, "lowest_mixture_of_other_formulas": [{"formula": "(NH4)2CO3·H2O", "space_group": "Pnma", "share_of_atoms": 0.68, "formation_energy_eV_per_atom": -0.855, "structure_is_from": "OQMD"}, {"formula": "C", "share_of_atoms": 0.32}], "energy_above_that_mixture_meV_per_atom": 300}, "measured": ["Measured at 120 K: a = 3.935 Å, b = 8.474 Å, c = 13.811 Å, α = 89.26°, β = 84.73° and γ = 82.30° (Acta Crystallographica E, 2009; COD 2221815). The relaxed volume is 5.1% smaller. In the measured cell, the relaxed fractional coordinates put every atom but H within 0.08 Å of its measured place, and every H within 0.22 Å. A measured place of H is often rough, above all where it was found with X-rays, which hardly see H and put it too near the atom that it is bonded to."], "notes_on_the_results": {"notes": ["DFT reaches this structure both by itself and after a learned potential has taken the relaxation's first steps. No distortion of lower symmetry was looked for, except any that an order of spins or orbitals brings, so the crystal may be unstable against one.", "Its volume ends 5% smaller than in the measured structure from which it began. The calculation leaves out thermal and zero-point expansion.", "The strongest bonds, judged by their lengths, form separate C₉H₁₀O₄N₂ groups, and the shortest contact between those is H–O at 1.55 Å. Between atoms other than H it is O–O at 2.57 Å.", "No moments survive from a start with parallel spins.", "The band gap is direct, at the zone-boundary point k = (0.5, 0.5, 0.5). The valence bands are as high at a point near k = (0.44, 0.19, 0.22), to within 0.01 eV. Here k is in the reciprocal axes of the conventional cell."]}, "run_times": {"relaxation_and_ground_state": ["The learned potential PET-MAD, first guess at the structure, which DFT may not use (50 atoms): 40 s on 4 vCPUs (Intel Xeon).", "r²SCAN+rVV10 single point, 2 runs (50 atoms, 24 k-points, spin-polarised): 6 to 16 s each on 16 vCPUs.", "r²SCAN+rVV10 relaxation, 5 runs (50 atoms): from 5 s (24 k-points, 2 steps) to 31 s (16 k-points, 7 steps) on 16 vCPUs, summing to 70 s.", "r²SCAN+rVV10 single point with band energies, 3 runs (50 atoms, 24 k-points): from 18 s (bands at 53 k-points) to 26 s (bands at 103 k-points) on 16 vCPUs (Intel Xeon), summing to 67 s.", "Together these used 45 vCPU-minutes."]}}